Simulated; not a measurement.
{"formula": "KAgHfSeS2", "space_group": "P2_1/m", "property": "electric field gradients and quadrupole couplings", "method": {"name": "r²SCAN", "program": "dft", "known_error": "In our tests on 74 crystals, 83 quadrupole couplings of various elements lay typically 10% from the measured ones, and within 25% four times in five, though small ones can be far off."}, "notes": ["The gradients are for atoms at rest. Vzz is the tensor's principal value of largest size. A coupling is the size of eQVzz/h, for the isotope's tabulated quadrupole moment Q (Stone, IAEA, INDC(NDS)-0833, 2021). A site's number counts its element's sites in the structure's order.", "Spin–orbit coupling is left out, which can move the gradients at and beside Hf. In our tests it moved some heavy elements' by next to nothing, and Bi's in Bi₂Se₃ by over half.", "The remaining notes are on the crystal's structure and ground state.", "r²SCAN puts Cu's and Ag's filled d levels too high, so such a compound's gap is typically 0.6 to 1.1 eV too narrow, and can close."], "caution": "Some of these results are doubtful; see the notes after them.", "structure": {"cell": {"a": 8.288, "b": 3.843, "c": 9.591, "beta": 108.88}, "sites": [["K", "2e", 0.2283, 0.25, 0.256], ["Ag", "2e", 0.0708, 0.25, 0.6062], ["Hf", "2e", 0.6799, 0.25, 0.1536], ["Se", "2e", 0.7246, 0.25, 0.4388], ["S", "2e", 0.1254, 0.25, 0.8768], ["S", "2e", 0.5407, 0.25, 0.8685]], "relaxed_in": "r²SCAN", "starting_structure": "a calculated one from the Open Quantum Materials Database"}, "values": {"sites": {"K": {"Vzz_1e21_V_per_m2": -0.9, "asymmetry": 0.83, "Vzz_axis": "at 41° to its shortest bond (to S)", "isotope": "39K", "quadrupole_coupling_size_MHz": 1.31, "highest_NQR_line_MHz": 0.725}, "Ag": {"Vzz_1e21_V_per_m2": -1.2, "asymmetry": 0.15}, "Hf": {"Vzz_1e21_V_per_m2": 9.66, "asymmetry": 0.93, "isotope": "177Hf", "quadrupole_coupling_size_MHz": 788, "highest_NQR_line_MHz": 153}, "Se": {"Vzz_1e21_V_per_m2": 16.7, "asymmetry": 0.02}, "S1": {"Vzz_1e21_V_per_m2": 3.93, "asymmetry": 0.83, "isotope": "33S", "quadrupole_coupling_size_MHz": 6.59, "highest_NQR_line_MHz": 3.66}, "S2": {"Vzz_1e21_V_per_m2": -1.99, "asymmetry": 0.89, "isotope": "33S", "quadrupole_coupling_size_MHz": 3.35, "highest_NQR_line_MHz": 1.88}}}, "ground_state": {"method": "r²SCAN", "program": "dft", "energy_above_hull_meV_per_atom": 9, "magnetic_order": "none"}, "notes_on_the_results": {"notes": ["Where the asymmetry is near 1, Vzz's sign and axis say little."]}, "run_times": {"this_property": ["r²SCAN single point with electric field gradients (12 atoms, 140 k-points): 47 s on 4 vCPUs (Intel Xeon)."]}}